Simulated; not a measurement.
{"formula": "Ba2Au7Bi", "space_group": "P-4m2", "property": "band gap", "method": {"name": "HSE06, without phonons or spin–orbit coupling, but for the values that name the coupling", "program": "our DFT code", "known_error": "In our tests HSE06 closed several narrow gaps, of up to 0.3 eV, and an optical one of 0.75 eV. A zero can also be false where the real crystal has a lower symmetry."}, "structure": {"cell": {"a": 4.533, "c": 12.292}, "sites": [["Ba", "2g", 0, 0.5, 0.234], ["Au", "1a", 0, 0, 0], ["Au", "1b", 0.5, 0.5, 0], ["Au", "1c", 0.5, 0.5, 0.5], ["Au", "2g", 0, 0.5, 0.6496], ["Au", "2g", 0, 0.5, 0.8664], ["Bi", "1d", 0, 0, 0.5]], "relaxed_in": "r²SCAN", "starting_structure": "a calculated one from the Alexandria database"}, "values": {"band_gap_eV": 0.0, "band_gap_with_spin_orbit_eV": 0.0}, "ground_state": {"method": "r²SCAN", "program": "our DFT code", "energy_above_hull_meV_per_atom": 61, "band_gap_eV": 0.0, "band_gap_with_spin_orbit_eV": 0.0, "magnetic_order": "none"}, "repeats": [{"of": "relaxation and ground state", "report": ["VASP relaxed Ba₂Au₇Bi again in r²SCAN, from our DFT code's structure but with its own starting spins, with VASP's own PAW files and energies of the elements. Our DFT code's values are in brackets.", "It has space group P-4m2, with a = 4.525 Å (4.533 Å), c = 12.327 Å (12.292 Å), and no atom shifted by more than 0.009 Å within the cell.", "Formation energy: −0.516 eV per atom (−0.514).", "Volume: 25.24 Å³ per atom (25.26).", "Gap in HSE06: 0.00 eV (0.00).", "Gap in r²SCAN: 0.00 eV (0.00)."], "run_times": {"this_calculation": ["The learned potential PET-OMat, finite-difference Hessian to precondition DFT's relaxation (10 atoms): 10 s on 4 vCPUs (AMD EPYC).", "Our DFT code, HSE06 single point with band energies (10 atoms, 9 k-points, bands at 3 k-points): 13 s on 16 vCPUs (AMD EPYC)."]}}, {"of": "HSE06 with spin–orbit coupling", "report": ["HSE06 with spin–orbit coupling couldn't be repeated in VASP, which repeats only a gap that is there both with the coupling and without it."]}], "notes_on_the_results": {"notes": ["When HSE06 is made self-consistent with spin–orbit coupling, there is still no gap."]}, "run_times": {"this_property": ["Our DFT code, HSE06 single point with band energies (10 atoms, 72 k-points, bands at 8 k-points): 44 s on 16 vCPUs (AMD EPYC).", "Our DFT code, r²SCAN+SOC single point with band energies (10 atoms, 100 k-points, with a search for the band edges over many further k-points): 53 s on 16 vCPUs (AMD EPYC).", "Our DFT code, HSE06+SOC single point with band energies (10 atoms, 72 k-points, bands at 3 k-points): 3.3 min on 32 vCPUs (AMD EPYC).", "Together these used 2.2 vCPU-hours."]}}